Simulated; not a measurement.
{"subject": "Segregation of Ni to the coherent interface of Rh(111) with Ru(0001)", "series": ["Guests at the coherent interface of Rh(111) with Ru(0001), in which the guest changes", "Ni at the interfaces of Rh (fcc), in which the other material or the faces that meet changes"], "method": "Plane-wave PAW r²SCAN, at a cutoff of 480 eV, with no spin–orbit coupling, zero-point energy or entropy. The periodic cell has 132 sites and one guest for every 0.75 nm² of the interface, 9.3 Å from its images. Its size is fixed, and its second interface, whose atoms are held, is 15.4 Å away across the Rh. The learned potential PET-MAD proposed forms at the interface from 16 starts. r²SCAN relaxed 2 of those forms, mostly the likeliest to be lowest. The perfect crystal, in a cell of 108 sites, was searched likewise. The starts had the guest both on sites and in holes, and an atom that it replaces goes to the perfect crystal. A guest beside a vacancy wasn't tried, and a large one may lie lower there. Nor was it tried on the sites of the Ru or inside that, where it may lie lower. Relaxations ran to 0.015 eV/Å, looser than the program's default, on 6 k-points with a Gaussian smearing of 0.25 eV. Each energy is a single point on 33 k-points, at a smearing of 0.15 eV, with a search for lower electronic states, extrapolated to no smearing. In those the program solves a few k-points and interpolates to the rest, which isn't its default, and the search's trials take a coarser mesh. The other cells' meshes are about as dense. The other methods are such single points on r²SCAN's lowest structures, scaled to their own volume of Rh: PBEsol (360 eV, lengths × 0.9943) and RPBE (360 eV, lengths × 1.0142). Neighbours are an element's atoms up to 1.25 times as far as its nearest. A segregation energy is a form's energy less that of the guest's lowest form in the perfect crystal, so a negative one means that the interface binds it. Whether the guest would dissolve or precipitate isn't tested.", "known_errors": "In our tests on 6 cases at interfaces, twice the area moved the lowest segregation energy by 0.04 eV on average (8% of the mean size, and at most 0.11 eV), and the change in the work of separation by 0.07 eV on average (8% of the mean size, and at most 0.18 eV). Harder searches on other potentials found a form over 0.05 eV lower, in the bulk or at the interface, in none of 20 random cases, and on the faces in 4 of 20. None of those tests had a compound wire or SiO2. ", "lab_check": "Too few measurements could be compared to pass or fail our segregation energies at interfaces. Against the only one, a loosely measured enthalpy at Al's interface with Al₂O₃, r²SCAN bound the guest too weakly, by 57% of the measured size.", "clean_interface": {"method": "r²SCAN", "surface_cells_of_wire_and_partner": [1, 1], "angle_between_their_shortest_lattice_vectors_deg": 0.0, "wire_strain_percent": 0, "partner_principal_strains_percent": [-0.6, -0.6], "wire_thickness_A": 15.4, "partner_thickness_A": 8.5, "wire_atoms_in_a_full_layer": 12, "wire_atoms_added_at_the_interface": 0, "wires_outer_layers": [{"atoms": 12, "spacing_from_the_partners_first_layer_A": 2.16}], "pairs_across_the_interface": {"Rh-Ru": {"shortest_A": 2.66, "within_3.46_A": {"pairs_per_nm2": 48.0, "mean_A": 2.66}}}, "work_of_separation_J_m2": 5.1, "work_of_parting_one_layer_within_the_wire_J_m2": 4.34, "found_by": "learned potentials' searches over translations and the number of the wire's atoms, with the lowest forms relaxed in r²SCAN. The orientation and termination were chosen, and the interface was kept sharp."}, "in_the_perfect_crystal": [{"form": "in place of Rh", "r²SCAN": {"site_without_the_guest": {"neighbours": "12 Rh at a mean 2.69 Å", "Voronoi_volume_A3": 13.7}, "guest_to_neighbours_A": {"Rh": [2.67, 2.67, 2.67, 2.67, 2.67, 2.67, 2.67, 2.67, 2.67, 2.67, 2.67, 2.67]}, "guest_Voronoi_volume_A3": 13.4, "largest_move_of_the_host_A": 0.02, "guest_Bader_charge_e": 0.26, "guest_Hirshfeld_moment_muB": 0.87}, "PBEsol": {"guest_Hirshfeld_moment_muB": 0.0}, "RPBE": {"guest_Hirshfeld_moment_muB": 0.0}}], "at_the_interface": [{"form": "in place of Rh, 3.3 Å from the plane", "such_places_per_nm2": 15.99, "r²SCAN": {"site_without_the_guest": {"neighbours": "12 Rh at a mean 2.70 Å", "Voronoi_volume_A3": 13.8}, "guest_to_neighbours_A": {"Rh": [2.67, 2.67, 2.67, 2.67, 2.67, 2.67, 2.67, 2.67, 2.67, 2.7, 2.7, 2.7]}, "guest_Voronoi_volume_A3": 13.5, "largest_move_of_the_host_A": 0.02, "guest_Bader_charge_e": 0.24, "guest_Hirshfeld_moment_muB": 0.78, "segregation_energy_eV": -0.01}, "PBEsol": {"guest_Hirshfeld_moment_muB": 0.0}, "RPBE": {"guest_Hirshfeld_moment_muB": 0.0}}, {"form": "in place of Rh, 1.1 Å from the plane", "such_places_per_nm2": 15.99, "r²SCAN": {"site_without_the_guest": {"neighbours": "3 Ru at a mean 2.66 Å and 9 Rh at a mean 2.70 Å", "Voronoi_volume_A3": 13.7}, "guest_to_neighbours_A": {"Ru": [2.64, 2.64, 2.65], "Rh": [2.67, 2.67, 2.67, 2.67, 2.67, 2.67, 2.69, 2.69, 2.69]}, "guest_Voronoi_volume_A3": 13.4, "largest_move_of_the_host_A": 0.03, "guest_Bader_charge_e": 0.17, "guest_Hirshfeld_moment_muB": 0.47, "segregation_energy_eV": 0.12}}], "lowest_form": {"segregation_energy_eV": {"r²SCAN": -0.01, "PBEsol": -0.04, "RPBE": -0.03}, "agreement": "In r²SCAN, PBEsol and RPBE the value is within 0.05 eV of zero."}, "cohesion": {"method": "The cell is parted between its two materials by 13 Å of vacuum, with a dipole correction, and relaxed. The change in the work of separation is the guest's energy on the faces less that in its lowest form at the interface (Rice and Wang's measure), so a positive one strengthens it and a negative one embrittles it. This is ideal brittle parting, with no plasticity, and it matters only as far as the guest gathers there. r²SCAN relaxed 3 of the potential's forms on the faces. The two materials stay joined at the cell's second interface.", "lab_check": "This sort missed its lab check, of the sign of a guest's effect on adhesion. With the guest in the lowest form that counted on either face, r²SCAN (in some cases r²SCAN+rVV10) had the right sign in 12 of 13 cases where it lowers a measured adhesion, and in 6 of 11 where it raises one (3 of 11 before we found values on oxides' faces unsound, and stopped counting them). With the guest kept on the wire's face those were 9 of 13 and 9 of 11. Most of the measurements are loose, and a bare face can be far more reactive than a real one.", "doubts": ["Some of these results are doubtful; see the notes after them."], "with_the_guest_on_the_face_of_the_wire": {"form": "in place of Rh, 2.1 Å beneath the outermost plane of the face of Rh", "r²SCAN": {"site_without_the_guest": {"neighbours": "12 Rh at a mean 2.68 Å", "Voronoi_volume_A3": 13.5}, "guest_to_neighbours_A": {"Rh": [2.6, 2.6, 2.6, 2.67, 2.67, 2.67, 2.67, 2.67, 2.67, 2.67, 2.67, 2.67]}, "guest_Voronoi_volume_A3": 13.2, "largest_move_of_the_host_A": 0.05, "guest_Bader_charge_e": 0.34, "guest_Hirshfeld_moment_muB": 1.05, "change_in_work_function_eV": -0.03, "segregation_energy_eV": -0.22}, "PBEsol": {"guest_Hirshfeld_moment_muB": 0.0}, "RPBE": {"guest_Hirshfeld_moment_muB": 0.67}, "change_in_work_of_separation_eV_per_guest": {"r²SCAN": -0.21, "PBEsol": -0.03, "RPBE": -0.06}, "at_this_coverage": {"r²SCAN": {"J_m2": -0.04, "percent_of_the_clean_work": -0.9}}, "agreement": "In r²SCAN and RPBE it lowers the work of separation of the interface. In PBEsol the value is within 0.05 eV of zero. They span 0.18 eV, or 86% of the largest."}, "with_the_guest_on_the_face_of_the_other_material": {"form": "added, 1.7 Å beyond the outermost plane of the face of Ru", "r²SCAN": {"guest_to_neighbours_A": {"Ru": [2.37, 2.38, 2.38]}, "largest_move_of_the_host_A": 0.1, "guest_Bader_charge_e": 0.02, "guest_Hirshfeld_moment_muB": 0.3, "change_in_work_function_eV": -0.37, "segregation_energy_eV": 0.54}, "PBEsol": {"guest_Hirshfeld_moment_muB": 0.0}, "RPBE": {"guest_Hirshfeld_moment_muB": 0.0}, "change_in_work_of_separation_eV_per_guest": {"r²SCAN": 0.55, "PBEsol": 0.55, "RPBE": 0.36}, "at_this_coverage": {"r²SCAN": {"J_m2": 0.12, "percent_of_the_clean_work": 2.3}}, "agreement": "The methods agree on the sign. In r²SCAN, PBEsol and RPBE it raises the work of this parting, which isn't the easiest. They span 0.19 eV, or 35% of the largest."}, "notes_on_the_results": {"doubts": ["In r²SCAN, on the faces, the cell without the guest is magnetic, which may be an artefact.", "The clean Rh parts more easily within itself, so this isn't where the joint would break, and its own atoms may also gain by staying on the other face."]}}, "structure": {"about": "The lowest form at the interface, relaxed in r²SCAN, in Å, from the guest outwards. The interface is normal to z.", "cell": [[8.062, 4.654, 0.0], [-8.062, 4.654, 0.0], [1.344, -0.776, 23.932]], "atoms": "Ni 0.00 0.00 0.00; Rh -1.33 2.31 0.00; Rh 1.33 2.31 0.00; Rh 1.33 -2.31 0.00; Rh 2.67 0.00 0.00; Rh -2.67 0.00 0.00; Rh -1.33 -2.31 0.00; Rh 0.00 -1.54 -2.18; Rh 1.33 0.77 -2.18; Rh -1.33 0.77 -2.18; Rh 1.34 -0.77 2.21; Rh -1.34 -0.77 2.21; Rh 0.00 1.55 2.22; Rh 2.68 -1.55 -2.19; Rh -2.69 -1.55 -2.19; Rh 0.00 3.10 -2.19; Rh 2.68 1.55 2.22; Rh 0.00 -3.10 2.22; Rh -2.69 1.55 2.22; Rh 1.34 -0.77 -4.38; Rh -1.34 -0.77 -4.38; Rh 0.00 1.55 -4.38; Rh -1.34 -3.88 -2.19; Rh 4.03 0.78 -2.19; Rh -4.03 0.78 -2.19; Rh 0.00 -4.65 0.00; Rh 4.03 2.33 0.00; Rh -2.69 3.10 -2.19; Rh -4.03 2.33 0.00; Ru 0.00 -1.55 4.39; Ru -1.34 0.78 4.39; Ru 1.34 0.78 4.39; Rh 4.03 -0.78 2.23; Rh 1.34 3.88 2.22; Rh 2.69 -3.10 2.23; Rh -4.03 -0.78 2.22; Ru -2.68 -1.54 4.38; Ru 2.68 -1.54 4.39; Rh 0.00 -3.10 -4.38; Rh 2.69 1.55 -4.38; Rh -2.69 1.55 -4.38; Ru 0.00 3.10 4.39; Rh 5.37 0.00 0.00; Rh -5.37 0.00 0.00; Rh 4.03 -0.77 -4.38; Rh -2.69 -3.10 -4.38; Rh -4.03 -0.77 -4.38; Rh 1.34 3.88 -4.38; Rh -1.35 3.88 -4.38; Ru -1.34 -3.87 4.39; Rh -5.37 -1.55 -2.19; Ru 1.34 -3.87 4.39; Ru -4.03 0.78 4.39; Ru 4.03 0.78 4.39; Rh 5.37 1.55 2.23; Rh 0.00 0.00 -6.58; Ru -1.34 -0.77 6.51; Ru 1.34 -0.77 6.51; Ru 0.00 1.55 6.51; Rh 1.34 2.33 -6.58; Rh -1.34 2.33 -6.58; Rh 2.69 0.00 -6.58; Rh 1.34 -2.33 -6.58; Rh -2.69 0.00 -6.58; Rh -1.34 -2.33 -6.58; Ru -5.37 -1.55 4.39; Rh -5.38 1.55 -4.38; Ru 5.38 -1.55 4.39; Rh -6.72 0.78 -2.19; Rh 6.72 -0.78 2.23; Ru 0.00 -3.10 6.50; Ru 2.69 1.55 6.50; Ru -2.69 1.55 6.50; Ru 2.69 -3.10 6.50; Ru -2.69 -3.10 6.50; Ru -4.03 -0.77 6.50; Ru 4.03 -0.77 6.50; Rh 4.03 2.33 -6.57; Rh -4.03 2.33 -6.57; Rh 5.37 0.00 -6.58; Rh -5.37 0.00 -6.58; Ru 0.00 -1.55 8.65; Ru -1.34 0.78 8.65; Ru 1.35 0.78 8.65; Rh 0.00 -1.55 -8.77; Rh 1.34 0.78 -8.77; Rh -1.34 0.78 -8.77; Ru -2.69 -1.55 8.65; Ru 2.69 -1.55 8.65; Ru 0.00 3.11 8.65; Rh -2.69 -1.55 -8.77; Rh 2.69 -1.55 -8.77; Rh 0.00 3.11 -8.77; Ru -6.72 -0.77 6.50; Ru 6.72 -0.77 6.50; Ru -1.34 -3.88 8.65; Ru 1.34 -3.87 8.65; Ru -4.03 0.78 8.65; Ru 4.03 0.78 8.65; Rh -1.34 -3.88 -8.77; Rh 4.03 0.78 -8.77; Rh -4.03 0.78 -8.77; Rh -2.69 3.11 -8.77; Ru -5.37 -1.55 8.65; Ru 5.37 -1.55 8.65; Rh -8.06 0.00 -6.57; Rh -5.38 -1.55 -8.77; Ru 1.34 -0.77 10.76; Ru -1.34 -0.78 10.76; Ru 0.00 1.55 10.76; Rh -6.72 0.78 -8.77; Rh -1.34 -0.78 -11.01; Rh 1.34 -0.77 -11.01; Rh 0.00 1.55 -11.01; Ru 0.00 -3.10 10.76; Ru 2.69 1.55 10.76; Ru -2.69 1.55 10.76; Rh 0.00 -3.10 -11.01; Rh -2.69 1.55 -11.01; Rh 2.69 1.55 -11.01; Ru 2.69 -3.10 10.76; Ru -2.69 -3.10 10.76; Ru -4.03 -0.78 10.76; Ru 4.03 -0.77 10.76; Rh -2.69 -3.10 -11.01; Rh -4.03 -0.78 -11.01; Rh -1.34 3.88 -11.01; Rh 4.03 -0.78 -11.01; Rh -5.37 1.55 -11.01; Ru 6.72 -0.77 10.76; Ru -6.72 -0.77 10.76; Rh -6.72 -0.78 -11.01"}, "run_times": ["relaxations with the learned potential PET-MAD, which propose the guest's sites, 3 runs (108 to 132 atoms): 58 to 152 s each on 16 vCPUs (AMD EPYC, Intel Xeon).", "r²SCAN relaxation, 5 runs (108 to 132 atoms): 153 to 916 s each on 8 vCPUs (AMD EPYC, AMD EPYC 9755).", "r²SCAN single point, with a search for lower electronic states, in the DFT code (108 atoms): 36 s on one H200.", "r²SCAN single point, with a search for lower electronic states, in the DFT code, 2 runs (108 to 132 atoms): 611 to 1,423 s each on 16 vCPUs (AMD EPYC, Intel Xeon).", "PBEsol stresses of the perfect crystal, for its lattice, in the DFT code (1 atoms): 6 s on 16 vCPUs (AMD EPYC).", "PBEsol single point, with a search for lower electronic states, in the DFT code (108 atoms): 27 s on one H200.", "PBEsol single point, with a search for lower electronic states, in the DFT code (108 atoms): 264 s on 8 vCPUs (AMD EPYC).", "RPBE stresses of the perfect crystal, for its lattice, in the DFT code (1 atoms): 5 s on 16 vCPUs (AMD EPYC).", "RPBE single point, with a search for lower electronic states, in the DFT code (108 atoms): 28 s on one H200.", "RPBE single point, with a search for lower electronic states, in the DFT code (108 atoms): 424 s on 8 vCPUs (AMD EPYC).", "r²SCAN relaxation, 3 runs (132 atoms): 608 to 853 s each on 16 vCPUs (AMD EPYC, Intel Xeon).", "r²SCAN single point, with a search for lower electronic states, in the DFT code, 6 runs (132 to 133 atoms): 45 to 161 s each on one H100.", "PBEsol single point, with a search for lower electronic states, in the DFT code, 4 runs (132 to 133 atoms): 36 to 62 s each on one H100.", "PBEsol single point, with a search for lower electronic states, in the DFT code (132 atoms): 495 s on 16 vCPUs (AMD EPYC).", "RPBE single point, with a search for lower electronic states, in the DFT code, 4 runs (132 to 133 atoms): 30 to 66 s each on one H100.", "RPBE single point, with a search for lower electronic states, in the DFT code (132 atoms): 1,043 s on 16 vCPUs (Intel Xeon).", "r²SCAN relaxation, 4 runs (132 to 133 atoms): 18 to 83 s each on one H100."]}